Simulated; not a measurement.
{"formula": "FePdTeO6", "space_group": "C2", "property": "orbital make-up of the electronic states", "method": {"name": "r²SCAN+U (U = 2.5 eV on Fe), with Löwdin's projections of the states", "program": "our DFT code", "known_error": "In our tests on eleven compounds of Cr to Ni, VASP's U, which acts on other orbitals than our DFT code's, gave the d states 1 to 9 points more of the valence edge, in one made the lowest empty state another band's, and moved the d states' centre up by up to 0.4 eV and the anion's p down by up to 0.6 in the five where those were compared, while another choice of orbitals often changes a share by 10 to 60% of itself."}, "notes": ["Our DFT code projects the states on free atoms' orbitals, made orthogonal by Löwdin's method, and our own script averages over energy, so counts and shares are approximate.", "A shell's centre is the mean energy of the middle 80% of its filled states, over all its element's atoms, and its marks are the means around their 10% and 90% points. Its count includes its share of the bonds, so a formally empty shell has one too.", "What a shell has below the lowest energy that is counted, as in the 2s bands of N, O and F, is left out, so its count can be short.", "Energies are from the valence-band top, and states are counted down to −12 eV, or −17 for Te 5s. A shell may have gaps between its marks, so its centre is a mean and needn't be a level. Weight in a distant band can pull a mark far out, and the centre too.", "The U lowers the filled states of the shell that it acts on and raises the empty ones, so these figures depend on its size.", "The shares of the highest filled and the lowest empty state are means over any states that are degenerate with them. Those within 0.3 eV can differ, since a flatter band nearby can outweigh that state.", "The rest of the states lies in shells that aren't named, such as most elements' outer s, or in no orbital, as between the atoms. Most metals' empty p shells aren't projected on, so their neighbours' counts and shares take in part of that weight.", "These states are calculated without spin–orbit coupling, which would split Te 5p.", "The remaining notes are on the crystal's structure and ground state.", "The crystal's structure is within 0.1 Å of space group P312.", "In our tests on oxides, the gap in r²SCAN with a U missed measured ones by 0.5 eV on average, and was about as often too wide as too narrow.", "r²SCAN+U can choose the wrong magnetic order, or give one to a crystal that really has none.", "With a U, an order of the d orbitals can distort a crystal far more than it really does."], "caution": "The crystal's structure or ground state is in some doubt; see the notes after the results.", "values": {"filled_shells": {"Fe 3d": {"electrons_per_atom": 6.1, "centre_eV": -3.56, "lower_mark_eV": -6.0, "upper_mark_eV": -0.4}, "Pd 4d": {"electrons_per_atom": 7.9, "centre_eV": -4.71, "lower_mark_eV": -7.5, "upper_mark_eV": -1.7}, "Te 5s": {"electrons_per_atom": 0.7, "centre_eV": -10.75, "lower_mark_eV": -11.1, "upper_mark_eV": -6.5}, "Te 5p": {"electrons_per_atom": 1.2, "centre_eV": -6.87, "lower_mark_eV": -7.9, "upper_mark_eV": -3.6}, "O 2p": {"electrons_per_atom": 5.0, "centre_eV": -4.15, "lower_mark_eV": -7.4, "upper_mark_eV": -1.7}}, "shares_within_0.3_eV_of_the_valence_band_top_percent": {"Fe 3d": 83, "O 2p": 12, "Pd 4d": 4, "the rest": 1}, "shares_within_0.3_eV_of_the_conduction_band_bottom_percent": {"O 2p": 43, "Pd 4d": 42, "Fe 3d": 3, "Te 5p": 2, "the rest": 9}, "shares_of_the_highest_filled_state_percent": {"Fe 3d": 81, "O 2p": 15, "Pd 4d": 3, "the rest": 1}, "shares_of_the_lowest_empty_state_percent": {"Pd 4d": 42, "O 2p": 42, "Fe 3d": 3, "Te 5p": 2, "Te 5s": 1, "the rest": 9}}, "structure": {"cell": {"a": 5.106, "b": 8.809, "c": 4.541, "beta": 90.26}, "sites": [["Fe", "2a", 0, 0, 0], ["Pd", "2b", 0, 0.6677, 0.5], ["Te", "2b", 0, 0.3338, 0.5], ["O", "4c", 0.1503, 0.4964, 0.734], ["O", "4c", 0.1703, 0.1779, 0.7333], ["O", "4c", 0.1839, 0.828, 0.7347]], "relaxed_in": "r²SCAN+U (U = 2.5 eV on Fe)", "starting_structure": "a calculated one, made by putting other elements into a structure from the Materials Project or the Crystallography Open Database and relaxing it with the learned potential PET-OMat"}, "ground_state": {"method": "r²SCAN+U", "program": "our DFT code", "energy_above_hull_meV_per_atom": 66, "magnetic_order": "antiferromagnetic"}, "notes_on_the_results": {"notes": ["The remaining notes are on the crystal's structure and ground state.", "The crystal's relaxation began in space group P312 with 9 atoms in the primitive cell, and didn't keep that symmetry.", "The electrons with a U may settle in several states, and this is the lowest that a search found in this cell."]}, "run_times": {"this_property": ["Our DFT code, r²SCAN+U single point with density of states (36 atoms, 5×5×5 k-mesh, 9×9×9 k-mesh for the density of states, spin-polarised): 6.9 min on 16 vCPUs (AMD EPYC)."]}}